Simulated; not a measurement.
{"material": "amorphous Si₀.₈Ga₀.₂O₁.₆₃N₀.₁₈ on GaSb", "family": "amorphous insulators on silicon, germanium and other cubic channels", "design": {"channel": "GaSb", "host": "Si", "guest": "Ga", "share": 0.2, "nitrogen": 0.1}, "what": "band alignment of amorphous Si₀.₈Ga₀.₂O₁.₆₃N₀.₁₈ and GaSb(001), as the mean of 10 stacks", "method": "A stack is periodic, with two abrupt interfaces on GaSb(001), and has no native oxide, interlayer, hydrogen or fixed charge. Both of the channel's faces end in Ga. The insulator has just enough extra anions to take the electrons of the faces' cut bonds. The insulator was melted and quenched between the faces by the learned potential PET-MAD, with every mass set to 25 u, under restraints that keep the channel whole, its back bonds free of anions, the anions apart and the film unpolarised. Then r²SCAN relaxed it for up to about eight steps at one k-point, with the channel's inner planes held, and lined up the two sides by the potentials at their atoms. The insulator's edges are medians over 6 cells of the glass alone, which PET-MAD quenched and r²SCAN relaxed. They are from PBE0 with 1/ε∞ of exact exchange, in one snapshot of PET-MAD's zero-point and 300 K vibrations. The channel's edges are HSE06's at r²SCAN's lattice, with the valence edge raised as spin–orbit coupling raises r²SCAN's. The code is our DFT code, but for the channel's lattice and spin–orbit shift and the glass's ε∞, which are VASP's. The optical permittivity is from r²SCAN in VASP.", "check_against_measurements": {"summary": "This method failed its check, against internal photoemission from one group on 12 channels and photoemission from seven groups on silicon. Between channels, a change in the insulator's conduction edge over the channel's valence edge was 0.68 eV off (root mean square), where 0.5 was allowed and predicting no change gives 0.70. A change of insulator was 0.69 eV off for electrons, against 0.64, and 0.87 for holes, against 0.92. Without silica, both were about twice as far off as predicting no change. Against internal photoemission, the conduction edges of insulators other than silica lay 0.5 eV too low on silicon, on average, and 0.5 eV too high on germanium. Barriers for holes were 0.7 eV too high on average, and Al₂O₃'s and HfO₂'s on silicon 0.9 to 2.3 eV too high. Nine of the alloy channels weren't compared, SiGe among them. The channel's gap, which the barrier for electrons subtracts, is unchecked, as are the density, the permittivity and the bonds.", "properties": {}}, "caveats": ["The potential feels no long-range field, and it sets where the ions near the interface end up, and so the interface's dipole. Melting eight pairs again in r²SCAN moved their mean barriers by up to 0.7 eV, and the standard errors leave that out.", "A stack has a gap if r²SCAN gives it over 0.3 eV at its one k-point. The others are averaged in, and the mean is unsound if they are the majority.", "By our own rule, a cell is partly crystallised if its cations' strongest Bragg peak is over half a perfect crystal's. Glassy ones have 0.15 to 0.4 of it, and some lie between.", "The hybrid's gaps of these glasses can miss those of real films by about 2 eV either way. Silica's is 9.9 eV against a measured 8.9 (Afanas'ev and Stesmans, 2000)."], "percent_of_stacks_with_a_gap": 50.0, "channel_gap_ev": 0.516, "values": {"electron_barrier_ev": 3.12, "hole_barrier_ev": 4.104, "insulator_gap_ev": 7.74, "density_g_cm3": 2.625, "optical_permittivity": 2.378}, "standard_errors_of_sampling": {"electron_barrier_ev": 0.304, "hole_barrier_ev": 0.252, "insulator_gap_ev": 0.241, "density_g_cm3": 0.04, "optical_permittivity": 0.021}, "standard_deviation_between_stacks_ev": 0.752, "with_the_glass_edges_from": {"r2scan": {"electron_barrier_ev": 2.031, "hole_barrier_ev": 1.875}, "hse06": {"electron_barrier_ev": 2.356, "hole_barrier_ev": 2.626}, "dielectric_dependent_pbe0_at_rest": {"electron_barrier_ev": 3.32, "hole_barrier_ev": 4.084}}, "partly_crystallised_but_counted_with_the_rest": {"stacks": "0 of 10", "cells_of_the_glass": "0 of 6"}, "definitions": "The barrier for holes is the channel's valence edge less the insulator's, and that for electrons is the insulator's conduction edge less the channel's. By our own rule, the glass's valence edge passes over one filled level for every 20 anions, which in oxides usually puts it 0.2 to 0.7 eV under the highest, and with nitrogen can put it further. Its conduction edge passes over up to as many empty levels that are spread over fewer than ten atoms.", "run_times": ["r²SCAN and HSE06 on the channel's crystal in our DFT code (8 atoms): 64 s on 16 vCPUs (AMD EPYC).", "melt, quench and vibrations of the glass with PET-MAD, 6 runs (118 atoms): 3,017 to 3,439 s each on 4 vCPUs (AMD EPYC).", "r²SCAN relaxation of the glass in our DFT code, 6 runs (118 atoms): 112 to 218 s each on 16 vCPUs (AMD EPYC).", "levels of the glass in our DFT code, once with HSE06 and twice with dielectric-dependent PBE0, 6 runs (118 atoms): 243 to 452 s each on 16 vCPUs (AMD EPYC, Intel Xeon).", "melt and quench of the insulator on the channel with PET-MAD, 10 runs (282 atoms): 706 to 1,821 s each on 16 vCPUs (AMD EPYC, Intel Xeon).", "r²SCAN relaxation of the stack in our DFT code, 10 runs (282 atoms): 394 to 677 s each on 16 vCPUs (AMD EPYC, Intel Xeon)."]}